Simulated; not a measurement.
{"formula": "Ag2PdO2", "space_group": "Immm", "property": "band gap under pressure", "method": {"name": "r²SCAN, from cells of slightly less and more volume with the shape and atoms relaxed, at 0 K", "program": "dft", "known_error": "In our tests of r²SCAN on nine mostly stiff crystals without moments, the gap's dE/d ln V was on average 1.0 eV from the measured one and its dE/dP 7 meV per GPa, though a soft crystal's error per GPa can be many times that."}, "notes": ["The remaining notes are on the crystal's structure and ground state.", "r²SCAN puts Cu's and Ag's filled d levels too high, so such a compound's gap is typically 0.8 to 1.5 eV too narrow, and can close."], "values": {"gap_slope_with_pressure_meV_per_GPa": 20.1, "gap_slope_with_log_volume_eV": -2.01, "least_direct_gap_slope_with_log_volume_eV": -1.62, "hydrostatic_bulk_modulus_GPa": 99.8}, "structure": {"cell": {"a": 3.01, "b": 4.554, "c": 9.938}, "sites": [["Ag", "4i", 0, 0, 0.3576], ["Pd", "2a", 0, 0, 0], ["O", "4j", 0.5, 0, 0.1392]], "relaxed_in": "r²SCAN", "starting_structure": "a measured one from the Crystallography Open Database"}, "ground_state": {"method": "r²SCAN", "program": "dft", "energy_above_hull_meV_per_atom": 33, "band_gap_eV": 0.26, "magnetic_order": "none"}, "notes_on_the_results": {"notes": ["With 1% less and more volume (steps of 0.01 in ln V), and the shape and atoms relaxed, the pressure changes by +1.03 and −0.96 GPa, which is a bulk modulus of 99.8 GPa. Each 1% of volume changes a by 0.32%, b by 0.07% and c by 0.61%.", "The r²SCAN gap changes by +20 meV when squeezed and by −20 meV when stretched, so dE/d ln V is −2.01 eV and dE/dP is 20.1 meV per GPa.", "The least direct gap changes by +16 meV when squeezed and by −16 meV when stretched, so its dE/d ln V is −1.62 eV and its dE/dP is 16.2 meV per GPa."]}, "run_times": {"this_property": ["r²SCAN relaxation in a fixed cell, 8 runs (5 atoms, 512 k-points): from 8 s (1 step) to 15 s (4 steps) on 4 vCPUs (AMD EPYC), summing to 83 s.", "r²SCAN single point with band energies, 3 runs (5 atoms, 320 k-points, bands at 307 k-points): 13 to 14 s each on 4 vCPUs (AMD EPYC), summing to 41 s.", "Together these used 8.3 vCPU-minutes."]}}